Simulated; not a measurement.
{"formula": "Sr3Ga2Al2", "space_group": "C2/m", "property": "relaxed structure and formation energy", "method": {"name": "r²SCAN", "program": "dft", "known_error": "On alloys and other crystals with few anions or none in our tests, it missed measured formation enthalpies by 0.05 eV per atom and volumes by 1.5% on average. Its competing phases and elements may have used any of our builds. Put on one zero, their energies agreed within 0.13 meV per atom in nine of ten, but about one magnetic run in fifty ended in another state."}, "notes": ["A learned potential took the relaxation's first steps, and DFT finished it. No distortion of lower symmetry was looked for, except any that an order of spins or orbitals brings, so the crystal may be unstable against one.", "The hull is built from a list of measured and predicted phases of these elements, in the same method. Most of those were relaxed by a learned potential and then loosely by DFT, which in a few left the potential's cell as it was.", "The states at the Fermi level are averaged over about 0.1 eV.", "A label such as Sr1 counts that element's sites, in the structure's order.", "The formation energy is relative to fcc Sr (ferromagnetic in r²SCAN, unlike the real metal; the moments lower that metal by about 8 meV per Sr atom), α-Ga and fcc Al.", "Our list of phases has no other structure of this formula, so none was compared."], "values": {"formation_energy_eV_per_atom": -0.363, "energy_above_hull_meV_per_atom": 63, "cohesive_energy_eV_per_atom": 2.97, "band_gap_eV": 0.0, "states_at_fermi_level_per_eV_per_atom": 0.47, "unenhanced_sommerfeld_coefficient_mJ_per_K2_per_mol_of_atoms": 1.1, "density_g_per_cm3": 3.62, "volume_Å3_per_atom": 29.87, "magnetic_order": "none", "dimensions_of_bonding": 3, "is_polar": false, "nearest_neighbours_Å": {"Ga–Al": 2.61, "Sr–Ga": 3.33, "Sr–Al": 3.35}, "neighbours": {"Sr1": "6 Al (4 at 3.47 and 2 at 3.48 Å), 4 Ga at 3.64 Å and 6 Sr (4 at 4.33 and 2 at 4.45 Å)", "Sr2": "5 Ga (2 at 3.33, 2 at 3.40 and 1 at 3.49 Å), 3 Al (2 at 3.35 and 1 at 3.39 Å) and 7 Sr at 3.95 to 4.45 Å", "Ga": "1 Al at 2.61 Å, 1 Ga at 2.91 Å (Al–Ga–Ga 111°) and 7 Sr at 3.33 to 3.64 Å", "Al": "1 Ga at 2.61 Å, 2 Al at 2.62 Å and 6 Sr at 3.35 to 3.48 Å"}, "lowest_mixture_of_other_formulas": [{"formula": "Sr3Ga2Al3", "space_group": "P6_3/mmc", "share_of_atoms": 0.601, "formation_energy_eV_per_atom": -0.426, "structure_is_by_analogy": true}, {"formula": "Sr8Ga7", "space_group": "P2_13", "share_of_atoms": 0.291, "formation_energy_eV_per_atom": -0.481, "structure_is_from": "the Materials Project"}, {"formula": "Sr4Al5", "space_group": "P6_3/mmc", "share_of_atoms": 0.109, "formation_energy_eV_per_atom": -0.282, "structure_is_by_analogy": true}], "energy_above_that_mixture_meV_per_atom": 63}, "structure": {"cell": {"a": 12.093, "b": 4.451, "c": 8.628, "beta": 115.77}, "sites": [["Sr", "2a", 0, 0, 0], ["Sr", "4i", 0.1888, 0, 0.6355], ["Ga", "4i", 0.4835, 0, 0.6571], ["Al", "4i", 0.3061, 0, 0.0708]], "relaxed_in": "r²SCAN", "before_relaxation": {"source": "a calculated one from the Alexandria database", "space_group": "C2/m", "cell": {"a": 12.132, "b": 4.439, "c": 8.708, "beta": 115.74}, "sites": [["Sr", "2a", 0, 0, 0], ["Sr", "4i", 0.1894, 0, 0.6378], ["Ga", "4i", 0.481, 0, 0.6594], ["Al", "4i", 0.3068, 0, 0.0699]]}}, "notes_on_the_results": {"notes": ["No moments survive from a start with parallel spins."]}, "run_times": {"relaxation_and_ground_state": ["The learned potential PET-MAD, first guess at the structure, which DFT may not use (7 atoms): 15 s on 4 vCPUs (AMD EPYC).", "r²SCAN single point, 3 runs (7 atoms): from 9 s (180 k-points, light settings) to 14 s (180 k-points, spin-polarised, light settings) on 4 vCPUs (AMD EPYC), summing to 36 s.", "r²SCAN single point (7 atoms, 450 k-points): 8 s on 16 vCPUs (AMD EPYC).", "r²SCAN relaxation, 2 runs (7 atoms): 11 s (192 k-points, 6 steps) and 15 s (450 k-points, 5 steps) on 16 vCPUs (AMD EPYC).", "r²SCAN single point with band energies (7 atoms, 240 k-points, bands at 264 k-points): 7 s on 16 vCPUs (AMD EPYC).", "Together these used 14 vCPU-minutes."]}}